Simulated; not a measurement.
{"material": "amorphous SiO₂/largely crystalline HfO₂ with an oxide layer of 75% Y and 25% Mg", "family": "dipole layers between amorphous silica and largely crystalline hafnia", "design": {"dopant": "Mg", "codopant": "Y", "share": 75}, "added_cations_1e14_per_cm2": {"Mg": 1.81, "Y": 5.44}, "method": "Learned potentials made this structure. NEP89 quenched the two films, and PET-MAD relaxed them, and then, with every mass set to 25 u, melted the middle of the stack at 5000 K, held it at 3200 K for 4.5 ps, cooled it to 1400 K in 9 ps and then to 100 K, and relaxed it. r²SCAN at 500 eV (PAW, Γ point, dipole correction) then relaxed it for up to 12 steps, towards 0.12 eV/Å. Atoms tagged 0 stayed where the potentials put them, and those tagged 2 moved as one body. The undoped stacks' and crystalline oxides' values were calculated beforehand in the DFT code, with the same PAW files. A threshold shift is the vacuum step of a blank, which is the same stack with a layer of HfO₂, less this stack's.", "check_against_measurements": "This method missed its check: for six elements, differences between mean shifts were 0.32 V off, where 0.25 was allowed and predicting no change gives 0.44. That supports a large change's direction, and not its size. The other quantities are unchecked. Measured with Y alone, in other stacks: −0.14 V for 0.1 nm of its oxide, and −0.22 V for 0.7 nm (Zheng et al., IEEE Transactions on Electron Devices, 2022).", "limits": "There is no silicon channel, gate metal or fixed charge, and the layer was put at the interface by hand. The potentials have no explicit long-range electrostatics. PET-MAD's energies favour large dipoles more than r²SCAN's do, so it probably exaggerates differences between layers. The slab's free faces can set its gap. The melt's height is fixed by an assumed volume for each oxide, which the added thickness mostly repeats.", "note": "This is one small glass. Its step scatters from glass to glass by 0.6 to 1.2 V, depending on the layer, so only the mean of many is a prediction. A state's shares are as the DFT code divides it among the atoms, and another division would give other shares.", "zero_of_the_shifts": "The blank only adds HfO₂ to HfO₂, which should shift nothing, yet its vacuum step lies 0.26 ± 0.05 V from that of the stack with no layer, for an unknown cause. So the zero of these shifts is unsure by about that much, and those from the blank were mostly more negative than the measured ones.", "threshold_shift_of_all_cells_V": {"mean": -0.417, "standard_error": 0.074, "cells": 127, "mean_from_the_stack_with_no_layer": -0.151}, "r2SCAN": {"vacuum_step_hafnia_less_silica_eV": 0.035, "slab_gap_eV": 3.913, "highest_filled_state_shares": {"O": 0.95, "Si": 0.0, "Hf": 0.05, "Y": 0.0, "Mg": 0.0}, "lowest_empty_state_shares": {"O": 0.67, "Si": 0.23, "Hf": 0.01, "Y": 0.09, "Mg": 0.01}, "threshold_shift_V": -2.038, "largest_force_left_eV_per_angstrom": 0.078, "dopants": {"Mg": {"effective_coordination_number": 4.48, "oxygen_bond_angstrom": 2.021, "share_of_its_oxygens_on_Si": 0.44, "share_of_its_oxygens_on_Hf": 0.67}, "Y": {"effective_coordination_number": 5.11, "oxygen_bond_angstrom": 2.275, "share_of_its_oxygens_on_Si": 0.55, "share_of_its_oxygens_on_Hf": 0.45}}, "Si_O_Si_bridges": 42, "oxygens_on_one_Si": 12, "O_O_bonds": 0}, "structure_from_the_learned_potentials": {"cell_angstrom": [10.5, 10.5, 30.0], "elements": "O O Si O Si Si Si O O O O Si O O O O O O O Si O Si O Si O Si Si O O Si O Si O O O O O Si O O Si O Si Si O O Si O O O O Si Si O O O Si O Si O O O O O O O O Si O Si Si O Hf O O Hf O Hf O O Hf O Hf O O O O O Hf Hf O O Hf O O O O Hf O O Hf O O O O O O O Hf Hf O O O O Hf O Hf O Hf Hf O O Hf Hf Hf O O Hf O O Hf O Hf O O O O Hf O Hf O O O O O O Y Mg Y O Y O Y O O O O O Mg O O Y Y", "tags": "0111000110110110100101010110110110111100010001011111101100011000100111012211111112222121122112112121121111221221212222211222112122222111221121211111111111111111111", "positions_angstrom": [[1.367, 3.552, 9.414], [10.276, 3.589, 11.685], [6.714, 5.12, 9.913], [1.383, 5.154, 12.905], [2.68, 0.043, 7.619], [1.785, 3.06, 7.917], [7.221, 2.867, 6.302], [6.43, 0.367, 11.757], [9.044, 10.099, 11.319], [1.906, 1.447, 7.85], [5.671, 9.754, 14.134], [5.508, 7.564, 11.468], [5.672, 4.278, 9.006], [3.81, 0.48, 12.667], [5.111, 7.069, 12.969], [3.459, 10.0, 8.965], [9.038, 8.543, 18.693], [0.466, 3.497, 6.992], [2.461, 7.602, 8.944], [1.034, 3.705, 15.634], [6.526, 1.433, 5.901], [1.41, 8.601, 17.02], [8.234, 2.994, 7.655], [7.455, 9.847, 10.991], [9.153, 5.465, 6.925], [4.915, 5.563, 13.555], [7.328, 2.127, 14.423], [6.089, 9.77, 7.135], [8.184, 0.772, 14.672], [5.401, 0.431, 13.06], [8.081, 5.749, 9.243], [0.137, 10.308, 10.908], [0.383, 1.353, 10.446], [5.876, 3.805, 6.515], [2.396, 3.432, 14.626], [1.859, 0.572, 14.51], [5.772, 6.214, 10.649], [0.936, 2.823, 10.824], [10.291, 7.312, 8.238], [7.688, 7.738, 7.713], [4.943, 3.433, 7.826], [7.215, 3.069, 15.748], [8.811, 6.591, 8.046], [9.366, 3.856, 6.772], [3.839, 0.305, 6.471], [4.115, 8.329, 11.062], [5.399, 0.698, 6.867], [2.188, 2.847, 11.904], [8.954, 5.404, 12.873], [6.457, 5.009, 13.676], [2.805, 8.761, 13.682], [10.349, 4.568, 13.0], [7.651, 4.419, 12.682], [5.242, 8.067, 8.925], [7.21, 4.218, 11.162], [10.34, 4.013, 14.545], [3.756, 8.474, 9.496], [8.5, 3.417, 5.383], [6.584, 8.789, 8.302], [3.99, 4.542, 12.732], [0.024, 8.471, 16.144], [1.533, 9.385, 7.322], [3.312, 3.668, 7.616], [7.314, 9.8, 9.351], [6.896, 8.388, 11.496], [0.505, 9.265, 9.715], [5.182, 1.82, 8.058], [2.418, 10.222, 13.222], [8.053, 2.978, 13.246], [2.515, 3.959, 13.05], [1.046, 8.33, 8.501], [1.147, 10.126, 12.163], [8.414, 9.57, 23.083], [4.916, 0.506, 24.61], [6.62, 6.362, 19.04], [10.121, 7.866, 20.364], [3.034, 6.372, 18.858], [4.817, 5.308, 19.292], [8.389, 9.305, 20.964], [5.134, 9.4, 20.936], [10.201, 2.425, 20.563], [10.162, 5.438, 22.801], [1.41, 4.319, 23.087], [3.164, 0.182, 22.798], [3.163, 5.429, 22.792], [3.084, 3.935, 19.047], [10.164, 0.187, 22.79], [4.988, 4.024, 20.896], [1.615, 10.475, 19.267], [6.664, 6.905, 24.183], [1.412, 0.504, 24.611], [10.245, 0.781, 19.145], [4.972, 0.034, 19.137], [1.41, 2.946, 24.561], [4.317, 5.9, 14.993], [9.999, 3.643, 18.948], [4.909, 2.948, 24.565], [8.374, 5.292, 19.379], [3.162, 2.904, 22.605], [1.353, 6.642, 20.738], [6.71, 2.601, 20.491], [8.411, 5.758, 24.617], [6.536, 9.239, 18.769], [1.322, 3.973, 20.935], [6.97, 3.796, 18.86], [1.553, 1.455, 20.732], [10.163, 8.161, 22.604], [6.663, 8.159, 22.6], [6.639, 7.932, 20.452], [10.164, 6.908, 24.189], [4.914, 5.756, 24.606], [4.802, 6.864, 20.672], [10.164, 2.911, 22.603], [8.392, 4.008, 20.999], [3.164, 6.903, 24.18], [3.164, 8.155, 22.596], [10.165, 1.654, 24.185], [6.665, 0.186, 22.793], [6.664, 1.652, 24.188], [3.206, 2.61, 20.488], [8.639, 0.421, 17.131], [8.415, 0.504, 24.611], [1.413, 9.569, 23.082], [3.164, 1.652, 24.189], [1.362, 5.142, 19.296], [3.144, 1.306, 18.672], [8.413, 8.2, 24.556], [3.016, 7.818, 20.452], [4.913, 8.197, 24.554], [8.416, 2.946, 24.558], [4.913, 4.315, 23.086], [6.664, 5.434, 22.795], [8.414, 4.321, 23.088], [3.363, 9.294, 19.126], [8.395, 1.47, 20.682], [8.426, 6.762, 20.797], [1.416, 8.198, 24.555], [4.915, 9.569, 23.082], [0.634, 2.286, 16.317], [8.353, 10.396, 19.194], [1.416, 5.757, 24.612], [4.77, 0.047, 16.822], [6.658, 2.907, 22.608], [2.662, 7.762, 16.463], [10.172, 6.252, 18.942], [6.44, 7.77, 15.977], [3.045, 1.293, 16.391], [9.457, 7.204, 17.308], [6.779, 9.887, 16.214], [1.615, 10.265, 17.043], [10.285, 0.275, 15.586], [1.459, 4.811, 16.733], [8.405, 2.702, 17.502], [8.483, 5.422, 17.204], [1.07, 8.426, 18.606], [6.77, 1.268, 18.767], [1.339, 9.268, 20.937], [5.795, 1.802, 13.892], [3.158, 5.833, 16.744], [4.926, 1.514, 20.566], [4.857, 5.043, 17.326], [6.577, 5.593, 16.256], [4.331, 8.198, 14.99]]}, "structure_after_r2SCAN": {"cell_angstrom": [10.5, 10.5, 30.0], "elements": "O O Si O Si Si Si O O O O Si O O O O O O O Si O Si O Si O Si Si O O Si O Si O O O O O Si O O Si O Si Si O O Si O O O O Si Si O O O Si O Si O O O O O O O O Si O Si Si O Hf O O Hf O Hf O O Hf O Hf O O O O O Hf Hf O O Hf O O O O Hf O O Hf O O O O O O O Hf Hf O O O O Hf O Hf O Hf Hf O O Hf Hf Hf O O Hf O O Hf O Hf O O O O Hf O Hf O O O O O O Y Mg Y O Y O Y O O O O O Mg O O Y Y", "tags": "0111000110110110100101010110110110111100010001011111101100011000100111012211111112222121122112112121121111221221212222211222112122222111221121211111111111111111111", "positions_angstrom": [[1.367, 3.552, 9.414], [10.282, 3.527, 11.636], [6.733, 5.092, 9.909], [1.42, 5.026, 12.882], [2.68, 0.043, 7.619], [1.785, 3.06, 7.917], [7.221, 2.867, 6.302], [6.427, 0.303, 11.703], [9.049, 10.027, 11.325], [1.906, 1.447, 7.85], [5.712, 9.501, 13.972], [5.509, 7.495, 11.476], [5.672, 4.278, 9.006], [3.832, 0.34, 12.603], [5.111, 6.887, 12.927], [3.459, 10.0, 8.965], [9.096, 7.939, 18.556], [0.466, 3.497, 6.992], [2.461, 7.602, 8.944], [0.993, 3.374, 15.562], [6.526, 1.433, 5.901], [1.439, 8.151, 16.823], [8.234, 2.994, 7.655], [7.465, 9.784, 10.986], [9.153, 5.465, 6.925], [4.957, 5.369, 13.509], [7.386, 1.907, 14.32], [6.089, 9.77, 7.135], [8.255, 0.558, 14.564], [5.414, 0.256, 13.012], [8.081, 5.749, 9.243], [0.133, 10.272, 10.921], [0.37, 1.298, 10.413], [5.876, 3.805, 6.515], [2.364, 3.208, 14.558], [1.937, 0.417, 14.481], [5.779, 6.177, 10.61], [0.937, 2.76, 10.794], [10.291, 7.312, 8.238], [7.688, 7.738, 7.713], [4.943, 3.433, 7.826], [7.316, 2.823, 15.647], [8.811, 6.591, 8.046], [9.366, 3.856, 6.772], [3.839, 0.305, 6.471], [4.129, 8.288, 11.057], [5.399, 0.698, 6.867], [2.19, 2.719, 11.848], [8.966, 5.267, 12.864], [6.489, 4.81, 13.611], [2.831, 8.619, 13.654], [10.38, 4.465, 12.979], [7.692, 4.252, 12.632], [5.242, 8.067, 8.925], [7.252, 4.146, 11.1], [10.35, 3.869, 14.494], [3.756, 8.474, 9.496], [8.5, 3.417, 5.383], [6.584, 8.789, 8.302], [4.012, 4.352, 12.696], [0.073, 8.031, 15.932], [1.533, 9.385, 7.322], [3.312, 3.668, 7.616], [7.314, 9.8, 9.351], [6.905, 8.318, 11.473], [0.505, 9.265, 9.715], [5.182, 1.82, 8.058], [2.463, 10.081, 13.184], [8.053, 2.767, 13.108], [2.527, 3.802, 13.02], [1.046, 8.33, 8.501], [1.144, 10.054, 12.166], [8.516, 8.922, 22.905], [5.018, -0.142, 24.433], [6.719, 5.788, 18.764], [10.227, 7.266, 20.213], [3.168, 5.801, 18.681], [4.933, 4.673, 19.095], [8.488, 8.699, 20.792], [5.171, 8.734, 20.755], [10.288, 1.829, 20.388], [10.263, 4.79, 22.624], [1.511, 3.671, 22.909], [3.266, -0.466, 22.621], [3.264, 4.781, 22.615], [3.202, 3.328, 18.86], [10.266, -0.461, 22.613], [5.089, 3.391, 20.709], [1.693, 9.884, 19.135], [6.765, 6.257, 24.006], [1.513, -0.144, 24.434], [10.34, 0.199, 18.981], [5.052, -0.592, 19.019], [1.511, 2.298, 24.384], [4.37, 5.664, 14.947], [10.067, 3.06, 18.776], [5.01, 2.3, 24.388], [8.488, 4.702, 19.199], [3.263, 2.256, 22.427], [1.501, 6.058, 20.559], [6.806, 1.996, 20.299], [8.512, 5.11, 24.44], [6.619, 8.655, 18.626], [1.427, 3.356, 20.738], [7.064, 3.22, 18.681], [1.649, 0.846, 20.585], [10.264, 7.513, 22.427], [6.764, 7.511, 22.423], [6.761, 7.309, 20.256], [10.265, 6.26, 24.012], [5.015, 5.108, 24.429], [4.95, 6.209, 20.486], [10.266, 2.263, 22.426], [8.495, 3.385, 20.815], [3.265, 6.255, 24.002], [3.265, 7.507, 22.418], [10.266, 1.006, 24.007], [6.766, -0.462, 22.616], [6.766, 1.004, 24.011], [3.305, 2.006, 20.327], [8.766, -0.137, 16.956], [8.516, -0.144, 24.433], [1.514, 8.921, 22.905], [3.265, 1.004, 24.012], [1.488, 4.572, 19.118], [3.249, 0.713, 18.558], [8.514, 7.552, 24.379], [3.181, 7.214, 20.292], [5.014, 7.549, 24.377], [8.517, 2.298, 24.381], [5.014, 3.667, 22.908], [6.766, 4.786, 22.617], [8.515, 3.673, 22.911], [3.432, 8.689, 18.933], [8.475, 0.857, 20.489], [8.5, 6.145, 20.62], [1.517, 7.55, 24.378], [5.016, 8.921, 22.905], [0.416, 1.965, 16.143], [8.441, 9.807, 19.016], [1.517, 5.109, 24.435], [4.775, -0.541, 16.604], [6.76, 2.259, 22.43], [2.685, 7.301, 16.299], [10.289, 5.668, 18.822], [6.495, 7.435, 15.801], [3.178, 0.857, 16.354], [9.639, 6.674, 17.172], [6.874, 9.513, 16.026], [1.679, 9.81, 16.88], [10.36, -0.147, 15.415], [1.495, 4.373, 16.737], [8.574, 2.18, 17.281], [8.632, 4.937, 17.045], [1.087, 7.89, 18.386], [6.831, 0.664, 18.548], [1.437, 8.646, 20.757], [5.821, 1.578, 13.898], [3.241, 5.398, 16.618], [5.03, 0.882, 20.426], [4.92, 4.468, 17.123], [6.673, 5.25, 16.242], [4.358, 7.963, 14.982]]}, "run_times": ["melt and quench of 2 cells with the learned potential PET-MAD, 64 runs (163 atoms): 2,088 to 6,359 s each on 4 vCPUs (AMD EPYC, Intel Xeon).", "r²SCAN relaxation, 127 runs (163 atoms): 118 to 863 s each on 16 vCPUs (AMD EPYC, Intel Xeon).", "HSE06 single point, 4 runs (163 atoms): 732 to 803 s each on 16 vCPUs (AMD EPYC, Intel Xeon)."]}